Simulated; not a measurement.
{"formula": "LaCl3", "space_group": "P6_3/m", "property": "infrared spectrum", "method": {"name": "r²SCAN+rVV10, from the harmonic vibrations at Γ and the Born charges, with the response to a field in r²SCAN", "program": "dft", "known_error": "In our tests of r²SCAN on 200 measured infrared and Raman lines of 41 crystals, half of the frequencies were within 1.6% and nine in ten within 7%, soft ones worst, but no intensity was compared with a measurement."}, "notes": ["Only a few kinds of bond are examined in naming a mode's motion, so it may also stretch others.", "The lines are at their harmonic, transverse frequencies. Stability away from Γ wasn't calculated. Intensities are areas, averaged over directions and for a mole of the formula as it's written. A relative one has the largest as 100, and is null where symmetry forbids the line. Brackets give the direction of the field that is absorbed. Only the main shares of the kinetic energy are given.", "The remaining notes are on the crystal's structure and ground state.", "The gap of a halide in r²SCAN+rVV10 is typically 25 to 35% too narrow, by our tests."], "caution": "The crystal's structure or ground state is in some doubt; see the notes after the results.", "structure": {"cell": {"a": 7.461, "c": 4.37}, "sites": [["La", "2c", "1/3", "2/3", 0.25], ["Cl", "6h", 0.3861, 0.0859, 0.25]], "relaxed_in": "r²SCAN+rVV10", "starting_structure": "a calculated one from the Materials Project"}, "values": {"infrared_active_lines": 3, "strongest_line_cm-1": 165, "its_intensity_km_per_mol": 458, "total_intensity_km_per_mol": 836, "highest_polar_longitudinal_frequency_cm-1": 255, "lines": [{"frequency_cm-1": 84, "symmetry": "Bg", "relative_intensity": null, "raman_active": false, "kinetic_energy": "La 93%"}, {"frequency_cm-1": 105, "symmetry": "E2g", "relative_intensity": null, "raman_active": true, "kinetic_energy": "La 66%, Cl 34%"}, {"frequency_cm-1": 124, "symmetry": "Bu", "relative_intensity": null, "raman_active": false, "kinetic_energy": "Cl 100%"}, {"frequency_cm-1": 153, "symmetry": "Au (∥ c)", "relative_intensity": 72, "raman_active": false, "kinetic_energy": "Cl 57%, La 43%", "motion": "stretches La–Cl"}, {"frequency_cm-1": 165, "symmetry": "E1u (⊥ c)", "relative_intensity": 100, "raman_active": false, "kinetic_energy": "Cl 58%, La 42%", "motion": "stretches La–Cl"}, {"frequency_cm-1": 165, "symmetry": "E2u", "relative_intensity": null, "raman_active": false, "kinetic_energy": "Cl 100%"}, {"frequency_cm-1": 174, "symmetry": "E2g", "relative_intensity": null, "raman_active": true, "kinetic_energy": "Cl 67%, La 33%"}, {"frequency_cm-1": 177, "symmetry": "Ag", "relative_intensity": null, "raman_active": true, "kinetic_energy": "Cl 100%"}, {"frequency_cm-1": 182, "symmetry": "E1g", "relative_intensity": null, "raman_active": true, "kinetic_energy": "Cl 100%"}, {"frequency_cm-1": 195, "symmetry": "E1u (⊥ c)", "relative_intensity": 11, "raman_active": false, "kinetic_energy": "Cl 99%"}, {"frequency_cm-1": 207, "symmetry": "Ag", "relative_intensity": null, "raman_active": true, "kinetic_energy": "Cl 100%"}, {"frequency_cm-1": 213, "symmetry": "E2g", "relative_intensity": null, "raman_active": true, "kinetic_energy": "Cl 99%"}, {"frequency_cm-1": 214, "symmetry": "Bg", "relative_intensity": null, "raman_active": false, "kinetic_energy": "Cl 93%", "motion": "stretches La–Cl"}, {"frequency_cm-1": 258, "symmetry": "Bu", "relative_intensity": null, "raman_active": false, "kinetic_energy": "Cl 100%", "motion": "stretches La–Cl"}]}, "measured": ["The measured highest Raman-active phonon that isn't an LO mode is 217 cm⁻¹, by Raman scattering (quoted by Pistawala et al., arXiv:2207.00629, 2022).", "A measured frequency includes anharmonicity, which a harmonic one leaves out, and a mode that the measurement doesn't see can lie higher."], "ground_state": {"method": "r²SCAN+rVV10", "program": "dft", "energy_above_hull_meV_per_atom": 0, "magnetic_order": "none"}, "notes_on_the_results": {"notes": ["By symmetry, the optical modes are 2Ag + E1g + 3E2g, seen in Raman spectra alone; Au + 2E1u, seen in infrared spectra alone; and 2Bg + 2Bu + E2u, seen in neither.", "The Born charges, as means over directions and each element's atoms, are 4.00 for La and −1.33 for Cl. A line's dipole needn't follow from the mean Born charges, since their principal values run from −1.81 to −0.69 for Cl.", "The remaining notes are on the crystal's structure and ground state.", "Learned potentials relaxed some other structures of this formula and put them higher, and DFT didn't calculate them, so one may still be lower."]}, "run_times": {"this_property": ["r²SCAN+rVV10 finite-difference Γ-point phonons with their ground state (8 atoms, 54 k-points): 21 s on 16 vCPUs (AMD EPYC).", "r²SCAN DFPT permittivity and Born charges with their ground state (8 atoms, 54 k-points, further k-points of its own for the field's response): 23 s on 4 vCPUs (AMD EPYC).", "Together these used 7.1 vCPU-minutes."]}}